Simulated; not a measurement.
{"property": "core-level binding energies and their shifts (XPS)", "surface": "hydroxylated bixbyite In₂O₃(111), with 3.4 bridging OH per nm²", "species": "EtSH (ethanethiol), after a reaction on the surface. It is split into C2H5S (bonded to the surface's In) and H (bonded to the surface's O). Within the adsorbate 1 S–H bond opened.", "structure_from": "r²SCAN+rVV10 in our DFT code relaxed it, after a search with a learned potential. That search was for the whole adsorbate and met this product on the way, so other products may lie lower, and the barrier to it wasn't calculated. In that functional it lies at -1.43 eV from the clean slab and the free adsorbate.", "series": ["Core levels of the products of the adsorption of ethyl compounds, EtX, on hydroxylated bixbyite In₂O₃(111), with 3.4 bridging OH per nm², changing the head group X", "Core levels of the products of the adsorption of EtSH on hydroxylated crystalline oxides, changing the oxide", "Core levels of the products of the adsorption of EtSH on bixbyite In₂O₃(111), changing how the surface is ended"], "slab": "The slab was cut from the bulk crystal, with 3 trilayers, of which the lowest is held. Water was split on it, at places that were sought with the learned potential PET-MAD and ranked in r²SCAN+rVV10. Its back has the same ending, which is held too. Here its cell has 18 H, 78 O, 48 In, 2 C and S in all, on 1.78 nm², which makes 0.56 of the added species per nm².", "definition": "A binding energy is the energy that takes one electron out of that atom's core shell, with the other electrons relaxed and the nuclei held, as in the main line of an X-ray photoelectron spectrum (XPS). It counts from the clean face's vacuum level, with the substrate's own lines held where they are on the clean face, as spectra are aligned in practice. A measured spectrum counts from the sample's Fermi level, and so lies several eV lower, so it's the distances between the lines here, the substrate's included, that compare with one. A shift is this line less the other, so that a positive one is a higher binding energy. Its initial-state part is the change in the depth of the shell's Kohn–Sham level without a hole, and its final-state part is the rest, which is negative where the hole is better screened. Satellites, multiplets and vibrations are left out.", "method": "Plane-wave PAW DFT in VASP 6.6.1, in r²SCAN, HSE06 and PBEsol, all on that one structure, with a cutoff of 450 eV, real-space projectors, Gaussian smearing of 0.05 eV, the Γ point, and the Coulomb kernel cut off across the vacuum. The PAW files are H, O, In_d, C and S_GW. Each energy is the difference of two self-consistent total energies, with and without the hole (ΔSCF). The hole is spherical and has no spin, and the rest of the core is frozen. The runs have no spin. The electron leaves the slab. Our own classical correction turns the thin slab, with a hole in every cell, into a thick solid with one hole. It treats the hole as a charge in a layered dielectric (after Komsa and Pasquarello, Phys. Rev. Lett. 110, 095505, 2013), whose permittivity is the slab's own answer to a field in r²SCAN. With a hole the bands' fillings are held, with few or no empty bands, so VASP's warnings of too few bands and of their order are expected. The energy is minimised until a step gains under 3 meV, or for at most 16 steps (twice, if those still gain over 30), in PBEsol from the ground state's orbitals, and then in each other functional from the last one's. That aims at the state which grows out of the ground state, though where the hole pulls an empty level down, electrons can drift into it. Charges are Bader's, from critic2, and count the hole's own. They're only a rough guide to a shift, since a hole makes its atom's basin swell, and the border between two atoms of one element moves easily. So a species' gain of Bader electrons overstates what the hole draws from the slab, most of all where its atom is bonded to the surface. A bond here is a distance within about 0.4 Å of the sum of two covalent radii.", "scale": "The calculation gives only differences, so each functional is made to match one measured line of each element, which no shift depends on: S 2p3/2 at 170.2 eV in H2S gas (as given by Jolly, 1980); C 1s at 290.84 eV in CH4 gas (as given by Wang and Chong, 2025); In 3d5/2 at 443.9 eV from the Fermi level in indium (as given by the X-Ray Data Booklet), with HSE06 made to match r²SCAN on InMe3 gas instead; O 1s at 539.9 eV in H2O gas (as given by Ozaki et al., 2016). ", "known_errors": "Our lab check was on OH, water and small molecules on oxides, half of them on TiO₂. r²SCAN missed 14 measured shifts between two lines of one element in one sample by 0.30 eV on average, or 11% of their mean size (HSE06 by 0.31 eV and PBEsol by 0.29 eV), and by 1.1 at most, and had the right sign in 14 of the 14 of 0.2 eV or more. It missed 4 distances between lines of unlike elements by 0.34 eV on average, or 0.16% (HSE06 by 0.26 eV and PBEsol by 0.53 eV), and by 0.5 at most. That met our own marks. It had no case like this one, with such a species on this sort of substrate, so these values' errors may be larger. The scale of In is set in a metallic crystal, and carries over to other materials less well. On such scales r²SCAN's binding energies of gases were off from measurements by -0.1 to +0.1 eV for Sn, -1.2 to -0.3 eV for Ti, -1.1 to -0.3 eV for Cr, +0.3 to +0.4 eV for Fe and +0.2 to +0.9 eV for Co (at most 0.3%), and no other element was tested. A distance between such a line and another element's has that error too, and shifts between like compounds should be surer. On the molecules by which we chose the PAW files, r²SCAN's shifts differed on average from those of all-electron PySCF, whose whole core relaxes, by 0.29 eV for S (6%; 6 molecules; 0.05 eV in the final-state part alone), 0.05 eV for C (1%; 10 molecules; 0.03 eV in the final-state part alone), 0.04 eV for In (2%; 3 molecules; 0.08 eV in the final-state part alone) and 0.03 eV for O (2%; 8 molecules; 0.05 eV in the final-state part alone). In tests on a few insulators and semiconductors, a line moved by 0.03 eV on average and 0.16 at most with the holes twice as far apart, at the same coverage (21 holes, in PBEsol); by 0.03 eV on average and 0.10 at most with a thicker slab (9 holes, in PBEsol); by 0.01 eV on average and 0.08 at most with a finer k-mesh (15 holes, in PBEsol); by 0.03 eV on average and 0.13 at most with a cutoff of 600 eV and exact projectors (9 holes, in r²SCAN). Between our thin slabs of one compound, the distance of the substrate's own lines from each other varies by up to about 0.4 eV (0.7 in SrTiO₃). No shift of a surface species from a free molecule was checked against measurements, and such a one also has the error of the face's vacuum level. The lines are for this coverage, and include the field of the species in the other cells. In three PBEsol tests outside metals, a quarter of the coverage moved a line by 0.14 to 0.37 eV, or 14 to 27% of the species' change to the vacuum level. A line also depends on its structure: bonds 0.02 Å shorter moved one molecule's Hf 4f by 0.22 eV.", "substrate": {"about": "Its own lines are of a hole on one atom near the clean slab's middle, which is only 4 Å under its outermost atoms, moved by their initial-state shifts to the mean of that element's atoms there.", "binding_energy_eV": {"In 3d5/2": {"r²SCAN": 448.24, "HSE06": 448.26, "PBEsol": 448.19}, "O 1s": {"r²SCAN": 533.87, "HSE06": 533.83, "PBEsol": 534.06}}, "standard_deviation_of_those_atoms'_levels_in_r²SCAN_eV": {"In": 0.26, "O": 0.22}, "electronic_permittivity_in_the_slab's_middle_in_r²SCAN": 4.3, "change_of_the_vacuum_level_from_the_clean_face's_in_r²SCAN_eV": 0.24}, "lines": [{"line": "S 2p3/2", "atom": "S1", "which_is": "S in C2H5S, bonded to C, and to In of the surface", "atoms_like_it_with_itself": 1, "bond_lengths_ang": {"C": [1.84], "surface In": [2.53]}, "hydrogen_bonds": ["accepted from O, 2.36 Å from the H", "accepted from O, 2.36 Å from the H"], "height_over_the_clean_face's_outermost_heavy_atom_ang": 0.9, "binding_energy_eV": {"r²SCAN": 165.88, "HSE06": 165.9, "PBEsol": 166.02}, "shifts": [{"from": "free EtSH's S bonded to H and C", "eV": {"r²SCAN": -3.29, "HSE06": -3.3, "PBEsol": -3.19}, "initial-state_part_in_r²SCAN_eV": -1.1, "final-state_part_in_r²SCAN_eV": -2.19}], "in_r²SCAN": {"bader_charge_without_and_with_the_hole_e": [-0.55, -0.3], "species'_gain_of_bader_electrons_with_the_hole": 0.35, "correction_for_the_hole's_images_already_included_eV": 1.94}}, {"line": "C 1s", "atom": "C2", "which_is": "C in C2H5S, bonded to 2 H, C and S", "atoms_like_it_with_itself": 1, "bond_lengths_ang": {"H": [1.09, 1.1], "C": [1.52], "S": [1.84]}, "height_over_the_clean_face's_outermost_heavy_atom_ang": 1.1, "binding_energy_eV": {"r²SCAN": 289.55, "HSE06": 289.57, "PBEsol": 289.54}, "shifts": [{"from": "free EtSH's C bonded to 2 H, C and S", "eV": {"r²SCAN": -1.98, "HSE06": -1.98, "PBEsol": -2.04}, "initial-state_part_in_r²SCAN_eV": -0.41, "final-state_part_in_r²SCAN_eV": -1.57}], "in_r²SCAN": {"bader_charge_without_and_with_the_hole_e": [-0.04, -1.05], "species'_gain_of_bader_electrons_with_the_hole": 0.21, "correction_for_the_hole's_images_already_included_eV": 1.98}}, {"line": "C 1s", "atom": "C3", "which_is": "C in C2H5S, bonded to 3 H and C", "atoms_like_it_with_itself": 1, "bond_lengths_ang": {"H": [1.09, 1.09, 1.09], "C": [1.52]}, "height_over_the_clean_face's_outermost_heavy_atom_ang": 2.6, "binding_energy_eV": {"r²SCAN": 289.35, "HSE06": 289.36, "PBEsol": 289.36}, "shifts": [{"from": "free EtSH's C bonded to 3 H and C", "eV": {"r²SCAN": -1.55, "HSE06": -1.55, "PBEsol": -1.56}, "initial-state_part_in_r²SCAN_eV": -0.45, "final-state_part_in_r²SCAN_eV": -1.1}], "in_r²SCAN": {"bader_charge_without_and_with_the_hole_e": [0.06, -1.06], "species'_gain_of_bader_electrons_with_the_hole": 0.17, "correction_for_the_hole's_images_already_included_eV": 2.19}}, {"line": "In 3d5/2", "atom": "In4", "which_is": "surface In bonded to 5 O, and to S of the species", "atoms_like_it_with_itself": 1, "bond_lengths_ang": {"O": [2.1, 2.22, 2.24, 2.25, 2.39], "species S": [2.53]}, "height_over_the_clean_face's_outermost_heavy_atom_ang": -1.6, "binding_energy_eV": {"r²SCAN": 448.64, "HSE06": 448.65, "PBEsol": 448.55}, "shifts": [{"from": "the substrate's own line", "eV": {"r²SCAN": 0.4, "HSE06": 0.39, "PBEsol": 0.36}, "initial-state_part_in_r²SCAN_eV": 0.46, "final-state_part_in_r²SCAN_eV": -0.06}], "in_r²SCAN": {"bader_charge_without_and_with_the_hole_e": [1.81, 2.19], "correction_for_the_hole's_images_already_included_eV": 1.76}}, {"line": "O 1s", "atom": "O5", "which_is": "surface O bonded to H and 3 In", "atoms_like_it_with_itself": 1, "bond_lengths_ang": {"H": [0.98], "In": [2.19, 2.2, 2.39]}, "hydrogen_bonds": ["donated to S, 2.36 Å from the H"], "height_over_the_clean_face's_outermost_heavy_atom_ang": -0.9, "binding_energy_eV": {"r²SCAN": 535.86, "HSE06": 535.83, "PBEsol": 535.87}, "shifts": [{"from": "the substrate's own line", "eV": {"r²SCAN": 1.99, "HSE06": 2.01, "PBEsol": 1.81}, "initial-state_part_in_r²SCAN_eV": 1.23, "final-state_part_in_r²SCAN_eV": 0.76}], "in_r²SCAN": {"bader_charge_without_and_with_the_hole_e": [-1.33, -0.88], "correction_for_the_hole's_images_already_included_eV": 1.78}}], "agreement_of_the_functionals": {"shifts_whose_sign_they_agree_on": 5, "shifts_whose_sign_they_disagree_on": 0, "their_mean_span": "0.08 eV, or 4% of the shifts' mean size"}, "clean_face's_top_atoms'_binding_energies_in_r²SCAN_eV": ["O bonded to H and 2 In, 0.0 Å deep: 535.39", "In bonded to 6 O, 1.2 Å deep: 448.66", "O bonded to H and 3 In, 0.3 Å deep: 536.43", "O bonded to 3 In, 0.8 Å deep: 533.67", "In bonded to 5 O, 1.3 Å deep: 448.44", "O bonded to 4 In, 2.2 Å deep: 533.57", "O bonded to 4 In, 1.9 Å deep: 534.00", "In bonded to 5 O, 1.7 Å deep: 448.78"], "structure": {"about": "In Å, with z along the outward normal. The atoms with lines are numbered, and the rest of the species and the slab's nearest atoms follow.", "cell_ang": [[14.324, 0.0, 0.0], [-7.162, 12.405, 0.0], [0.0, 0.0, 23.0]], "atoms": ["S1 0.00 0.00 0.00", "C2 1.73 -0.57 0.20", "C3 2.02 -0.95 1.64", "In4 -0.15 0.13 -2.53", "O5 -0.18 2.43 -1.86", "H 3.05 -1.28 1.75", "H 1.85 -0.10 2.30", "H 1.36 -1.76 1.96", "H 2.40 0.23 -0.12", "H 1.90 -1.44 -0.45", "H -0.17 2.16 -0.92", "O -0.32 -1.92 -2.92", "In 1.87 3.02 -2.36", "In -2.20 2.93 -2.56", "O 1.95 0.82 -2.82", "O -2.23 0.78 -3.04", "O -0.02 0.08 -4.77", "H -2.02 -1.19 -0.29", "O 3.53 2.50 -0.91", "O 3.04 -2.47 -2.83", "H 3.45 2.86 -0.02", "In 3.67 -0.36 -2.67", "O -1.93 4.79 -1.59", "O 1.29 3.02 -4.49", "In 1.21 -3.44 -2.69", "O 1.50 5.08 -1.76", "O -2.71 -1.50 -0.90", "O -1.69 2.93 -4.67", "In -1.98 0.87 -5.28", "In 1.82 1.04 -5.16", "In -0.49 -2.07 -5.16"]}, "run_times": ["the ground state of a slab in VASP, in PBEsol and then r²SCAN and then HSE06, with its answer to a field (147 atoms): 3,009 s on 16 vCPUs (AMD EPYC).", "a core hole of a slab in VASP, in PBEsol and then r²SCAN and then HSE06, 5 runs (147 atoms): 2,716 to 6,094 s each on 16 vCPUs (AMD EPYC)."]}